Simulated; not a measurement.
{"formula": "C15H19IN2O2S", "space_group": "P-1", "property": "Bader charges", "method": {"name": "r²SCAN+rVV10, with Bader's analysis of the density", "program": "our DFT code", "known_error": "In our tests on over 100 crystals, our DFT code's and VASP's mean charges of an element differed by 0.01 e in the median, and by about 0.3 e at most, in perchlorates, where our DFT code's match a calculation with all the electrons."}, "notes": ["Sites are numbered by element in the order of the structure's list, and are given only where an element's atoms differ by 0.05 e or more.", "A Bader charge is not an oxidation state: in a salt it's usually smaller, and in an alloy it also counts how the atoms share the space.", "Our own script averages the atoms' charges, and gives any maximum of the density on a bond between two like atoms of a non-metal or metalloid to those atoms.", "The values leave out spin–orbit coupling.", "The remaining notes are on the crystal's structure and ground state.", "In a crystal of molecules, the gap in r²SCAN+rVV10 was typically 35 to 45% narrower than by G₀W₀ in our tests.", "With spin–orbit coupling a gap in r²SCAN+rVV10 is usually too narrow, so it needn't be nearer the real one than the gap without."], "values": {"mean_charges_e": {"C": 0.08, "H": 0.1, "O": -1.38, "N": -1.38, "S": 3.1, "I": -0.7}, "charges_of_unlike_sites_e": {"C1": -0.02, "C2": 0.02, "C3": -0.01, "C4": -0.01, "C5": -0.03, "C6": -0.04, "C7": 0.47, "C8": 0.04, "C9": 0.0, "C10": -0.02, "C11": 0.0, "C12": 0.98, "C13": -0.22, "C14": 0.0, "C15": -0.02, "H1": 0.11, "H2": 0.02, "H3": 0.12, "H4": 0.05, "H5": 0.03, "H6": 0.06, "H7": 0.07, "H8": 0.03, "H9": 0.06, "H10": 0.03, "H11": 0.12, "H12": 0.05, "H13": 0.08, "H14": 0.05, "H15": 0.04, "H16": 0.48, "H17": 0.49, "H18": 0.03, "H19": 0.04, "N1": -1.34, "N2": -1.42}, "mean_basin_volumes_Å3": {"C": 10.0, "H": 6.1, "O": 18.0, "N": 12.9, "S": 5.7, "I": 53.0}}, "structure": {"cell": {"a": 8.683, "b": 8.993, "c": 11.244, "alpha": 93.91, "beta": 107.99, "gamma": 102.52}, "sites": [["C", "2i", 0.0294, 0.4208, 0.3374], ["C", "2i", 0.0832, 0.8179, 0.9617], ["C", "2i", 0.1124, 0.9111, 0.8732], ["C", "2i", 0.1611, 0.542, 0.4357], ["C", "2i", 0.1625, 0.6971, 0.436], ["C", "2i", 0.1834, 0.6364, 0.1134], ["C", "2i", 0.1995, 0.7388, 0.018], ["C", "2i", 0.2549, 0.9246, 0.8402], ["C", "2i", 0.2704, 0.9758, 0.5125], ["C", "2i", 0.2887, 0.5023, 0.5273], ["C", "2i", 0.2834, 0.8132, 0.5265], ["C", "2i", 0.3699, 0.8434, 0.8975], ["C", "2i", 0.4083, 0.7674, 0.6204], ["C", "2i", 0.4144, 0.6113, 0.6199], ["C", "2i", 0.4523, 0.4451, 0.2888], ["H", "2i", 0.0287, 0.1947, 0.0124], ["H", "2i", -0.0184, 0.6915, 0.6305], ["H", "2i", 0.0228, 0.9751, 0.8299], ["H", "2i", 0.0921, 0.5518, 0.6879], ["H", "2i", 0.0611, 0.4113, 0.2507], ["H", "2i", 0.065, 0.7294, 0.3634], ["H", "2i", 0.0606, 0.6227, 0.1238], ["H", "2i", 0.1746, 0.9749, 0.4228], ["H", "2i", 0.2009, 0.5241, 0.0848], ["H", "2i", 0.2371, 0.0291, 0.5882], ["H", "2i", 0.2821, 1.0023, 0.7763], ["H", "2i", 0.2912, 0.3821, 0.5276], ["H", "2i", 0.2791, 0.6866, 0.2046], ["H", "2i", 0.3285, 0.3892, 0.29], ["H", "2i", 0.3878, 0.0512, 0.5138], ["H", "2i", 0.4014, 0.2078, 0.0685], ["H", "2i", 0.4259, 0.6959, 0.0259], ["H", "2i", 0.4757, 0.5689, 0.314], ["H", "2i", 0.4515, 0.4254, 0.1916], ["O", "2i", 0.2758, 0.1208, 0.2319], ["O", "2i", 0.466, 0.9472, 0.2649], ["N", "2i", 0.3377, 0.7537, 0.9832], ["N", "2i", 0.4821, 0.1514, 0.1239], ["S", "2i", 0.4405, 0.0986, 0.2535], ["I", "2i", 0.2719, 0.3358, 0.8779]], "relaxed_in": "r²SCAN+rVV10", "starting_structure": "a measured one from the Crystallography Open Database"}, "ground_state": {"method": "r²SCAN+rVV10", "program": "our DFT code", "energy_above_hull_meV_per_atom": 172, "magnetic_order": "none"}, "notes_on_the_results": {"notes": ["The basins leave out 4% of the cell, where the density is under 0.001 electrons per bohr³."]}, "run_times": {"this_property": ["Our DFT code, r²SCAN+rVV10 single point with Bader charges (80 atoms, 60 k-points): 82 s on 16 vCPUs (Intel Xeon)."]}}